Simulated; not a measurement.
{"formula": "Ba2Pt6ZnB", "space_group": "R-3m", "property": "orbital make-up of the electronic states", "method": {"name": "r²SCAN, with Löwdin's projections of the states", "program": "our DFT code", "known_error": "In our tests on 61 crystals, our DFT code and VASP agreed within 0.05 eV on a centre and 1 point on a share nine times in ten, but another choice of orbitals often changes a share by 10 to 60% of itself, and typically moves a centre by 0.1 eV, or by 0.3 for an early metal's d and 0.7 for a metal's p."}, "notes": ["Our DFT code projects the states on free atoms' orbitals, made orthogonal by Löwdin's method, and our own script averages over energy, so counts and shares are approximate.", "A shell's centre is the mean energy of the middle 80% of its filled states, over all its element's atoms, and its marks are the means around their 10% and 90% points. Its count includes its share of the bonds, so a formally empty shell has one too.", "In our tests against measurement (in arXiv:1505.05245 and arXiv:2007.11150), r²SCAN put the d states of Zn and Cd 1.6 to 3.2 eV too high.", "Energies are from the Fermi level, and states are counted down to −12 eV, or −17 for Ba 5p, Zn 3d and B 2p. A shell may have gaps between its marks, so its centre is a mean and needn't be a level. Weight in a distant band can pull a mark far out, and the centre too.", "Densities of states are of both spins, and are converged to about 5%, except beside narrow peaks and in dips. Those at the Fermi level are averaged over about 0.1 eV, so beside a steep edge they take in its tail.", "The rest of the states lies in shells that aren't named, such as most elements' outer s, or in no orbital, as between the atoms. Most metals' empty p shells aren't projected on, so their neighbours' counts and shares take in part of that weight.", "The empty d shell of Ba is projected on for the shares, and not for the counts.", "The d shell of Ba is wide enough to take in part of the neighbours' states, so its weight at the Fermi level can be too high.", "These states are calculated without spin–orbit coupling, which would split Ba 5p and Pt 5d."], "values": {"filled_shells": {"Ba 5p": {"electrons_per_atom": 6.0, "centre_eV": -13.01, "lower_mark_eV": -13.4, "upper_mark_eV": -11.9}, "Pt 5d": {"electrons_per_atom": 9.2, "centre_eV": -2.93, "lower_mark_eV": -5.2, "upper_mark_eV": -1.2}, "Zn 3d": {"electrons_per_atom": 10.0, "centre_eV": -7.06, "lower_mark_eV": -7.4, "upper_mark_eV": -6.4}, "B 2p": {"electrons_per_atom": 2.6, "centre_eV": -4.92, "lower_mark_eV": -7.1, "upper_mark_eV": -0.9}}, "states_at_the_fermi_level_per_eV_per_atom": 0.37, "mean_states_per_eV_per_atom_in_ranges_from_the_fermi_level": {"−1.5 to 0 eV": 0.7, "−0.3 to 0 eV": 0.28, "0 to 0.3 eV": 0.43, "0 to 1.5 eV": 0.31}, "shares_at_the_fermi_level_percent": {"Pt 5d": 46, "B 2p": 13, "Ba 5d": 12, "Zn 3d": 1, "the rest": 27}, "states_at_the_fermi_level_per_eV_per_atom_of_its_element": {"Ba 5d": 0.22, "Pt 5d": 0.28, "Zn 3d": 0.024, "B 2p": 0.5}}, "structure": {"cell": {"a": 5.957, "c": 19.011}, "sites": [["Ba", "6c", 0, 0, 0.2866], ["Pt", "18h", 0.1519, 0.8481, 0.1112], ["Zn", "3a", 0, 0, 0], ["B", "3b", 0, 0, 0.5]], "relaxed_in": "r²SCAN", "starting_structure": "a calculated one from the Alexandria database"}, "ground_state": {"method": "r²SCAN", "program": "our DFT code", "energy_above_hull_meV_per_atom": 70, "magnetic_order": "none"}, "notes_on_the_results": {"notes": ["Within 1.5 eV of the Fermi level the density of states, per eV and atom and averaged over about 0.1 eV, is highest (1.40) at the lower end of that range. Within 1.5 eV of the Fermi level it is lowest (0.15) at +1.00 eV."]}, "run_times": {"this_property": ["Our DFT code, r²SCAN single point with density of states, 2 runs (10 atoms, 7×7×7 k-mesh, 13×13×13 k-mesh for the density of states): 20 to 48 s each on 16 vCPUs.", "Of these, the runs added for the analysis of the shells (methods run: r²SCAN) used 5.3 vCPU-minutes.", "Of these, the runs added for the analysis of the Fermi level (methods run: r²SCAN) used 13 vCPU-minutes.", "A calculation may also rest on runs that weren't added for it."]}}